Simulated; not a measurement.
{"formula": "BaCO3", "space_group": "C2/c", "property": "spin–orbit splittings at the band edges", "method": {"name": "r²SCAN with spin–orbit coupling", "program": "dft", "known_error": "In our tests on 11 semiconductors with no atom heavier than tellurium, r²SCAN's split-off energies were typically 5% under the measured ones (in Carrier and Wei, arXiv:cond-mat/0403409), while its gaps are usually too narrow, and its spin splittings have had only one test against measurement (Sakano et al., arXiv:1205.3005)."}, "notes": ["The bands, and so the gap, were made self-consistent with spin–orbit coupling, with no atom moved.", "The crystal has an inversion, which with time reversal keeps every level twofold, so no band's spins are split.", "Coordinates of k are in the reciprocal axes of the conventional cell.", "The remaining notes are on the crystal's structure and ground state.", "The gap in r²SCAN is typically 20 to 30% too narrow, by our tests."], "values": {"r²SCAN_gap_without_the_coupling_eV": 5.13, "r²SCAN_gap_with_the_coupling_eV": 5.13, "valence_top_at": "zone-boundary point k = (0, 1, 0)", "conduction_bottom_at": "Γ", "valence_spin_splitting_meV": 0, "valence_spin_splitting_coefficient_α_eV_Å": 0, "conduction_spin_splitting_meV": 0, "conduction_spin_splitting_coefficient_α_eV_Å": 0}, "structure": {"cell": {"a": 9.045, "b": 10.415, "c": 7.331, "beta": 112.7}, "sites": [["Ba", "4e", 0, 0.1019, 0.25], ["Ba", "4e", 0, 0.644, 0.25], ["C", "8f", 0.2474, 0.3788, 0.2074], ["O", "8f", 0.1159, 0.1246, 0.6453], ["O", "8f", 0.1697, 0.274, 0.1436], ["O", "8f", 0.1925, 0.4862, 0.1197]], "relaxed_in": "r²SCAN", "starting_structure": "a calculated one from the Alexandria database"}, "ground_state": {"method": "r²SCAN", "program": "dft", "energy_above_hull_meV_per_atom": 28, "magnetic_order": "none"}, "notes_on_the_results": {"notes": ["Without the coupling, neither edge is a threefold level that lies clear of the other bands, so no split-off energy is given.", "The remaining notes are on the crystal's structure and ground state.", "The crystal lies 28 meV per atom above another structure of this formula, a measured one (COD 9013804) in space group Pnma."]}, "run_times": {"this_property": ["r²SCAN+SOC single point with band energies (20 atoms, 36 k-points, with a search for the band edges over many further k-points): 25 s on 16 vCPUs (Intel Xeon)."]}}